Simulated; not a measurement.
{"formula": "KCuO2", "space_group": "Cmcm", "property": "Seebeck coefficient against doping and temperature", "of": {"carriers": "electrons"}, "method": {"name": "Boltzmann equation at a constant relaxation time, on r²SCAN's bands with spin–orbit coupling", "program": "The DFT code and BoltzTraP2 26.3.1", "known_error": "In our only tests with gaps over 1 eV in r²SCAN, on three oxides and TiCoSb, whose gaps reach 2.2 eV, it fell short of all 14 measured coefficients, typically by a third."}, "notes": ["BoltzTraP2 interpolated the bands from 271 k-points that symmetry leaves distinct, and misses further points near the edges by about 1 meV.", "Each mass is that of one parabolic band with as many electrons and the same conductivity or Seebeck coefficient. Those are of the electrons alone, and count the undoped crystal's own among them.", "While one sign of carrier conducts, the coefficient depends on how the relaxation time changes with energy, and not on its length. The second set of values has scattering in proportion to the density of states, which in doped crystals missed measurements by more, nearly always falling short, and sometimes had the wrong sign.", "Doping only moves the Fermi level in the static crystal's bands, which is crude at 10²¹ per cm³. Phonon drag and polarons are left out, and whether the crystal can be so doped or so heated isn't calculated.", "The remaining notes are on the crystal's structure and ground state.", "In our tests on oxides and fluorides of Cu or Ag that is beyond divalent, the gap in r²SCAN was typically 45 to 65% narrower than HSE06's, which may itself be too wide."], "caution": "Some of these results are doubtful; see the notes after them.", "values": {"net_doping_per_cm3": [1e+18, 1e+19, 1e+20, 1e+21], "seebeck_coefficient_microvolt_per_K": {"300 K": [-665, -467, -274, -121], "600 K": [-776, -578, -381, -197], "900 K": [-645, -622, -427, -234]}, "seebeck_coefficient_with_scattering_by_density_of_states_microvolt_per_K": {"300 K": [-597, -399, -206, -52], "600 K": [-702, -504, -308, -136], "900 K": [-663, -574, -379, -196]}, "seebeck_coefficient_by_axis_microvolt_per_K": {"a": {"300 K": [-641, -443, -249, -77], "600 K": [-714, -516, -318, -124], "900 K": [-592, -549, -353, -154]}, "b": {"300 K": [-644, -445, -251, -80], "600 K": [-717, -519, -321, -128], "900 K": [-656, -553, -356, -157]}, "c": {"300 K": [-671, -473, -280, -130], "600 K": [-787, -589, -392, -208], "900 K": [-646, -631, -436, -242]}}, "conductivity_over_relaxation_time_1e18_per_ohm_m_s": {"300 K": [0.018, 0.18, 1.8, 16], "600 K": [0.015, 0.15, 1.5, 14], "900 K": [0.017, 0.13, 1.3, 12]}, "conductivity_over_relaxation_time_by_axis_1e18_per_ohm_m_s": {"a": {"300 K": [0.004, 0.04, 0.38, 2.7], "600 K": [0.0023, 0.023, 0.22, 1.7], "900 K": [0.0019, 0.014, 0.14, 1.1]}, "b": {"300 K": [0.0078, 0.078, 0.75, 5.5], "600 K": [0.0046, 0.046, 0.45, 3.5], "900 K": [0.0038, 0.029, 0.28, 2.4]}, "c": {"300 K": [0.043, 0.43, 4.2, 39], "600 K": [0.038, 0.38, 3.7, 36], "900 K": [0.046, 0.34, 3.4, 33]}}, "undoped_seebeck_coefficient_microvolt_per_K": {"600 K": -389, "900 K": -259}, "undoped_seebeck_coefficient_with_scattering_by_density_of_states_microvolt_per_K": {"600 K": -694, "900 K": -426}, "undoped_seebeck_coefficient_by_axis_microvolt_per_K": {"a": {"600 K": -629, "900 K": -250}, "b": {"600 K": -653, "900 K": -459}, "c": {"600 K": -350, "900 K": -246}}, "undoped_conductivity_over_relaxation_time_1e18_per_ohm_m_s": {"600 K": 0.0001, "900 K": 0.01}, "undoped_conductivity_over_relaxation_time_by_axis_1e18_per_ohm_m_s": {"a": {"600 K": 1.4e-05, "900 K": 0.0011}, "b": {"600 K": 2.7e-05, "900 K": 0.002}, "c": {"600 K": 0.00026, "900 K": 0.028}}, "undoped_carriers_of_each_sign_per_cm3": {"600 K": 4600000000000000.0, "900 K": 5.3e+17}, "fermi_level_above_the_conduction_band_bottom_eV": {"300 K": [-0.13, -0.07, -0.01, 0.08], "600 K": [-0.33, -0.21, -0.09, 0.04], "900 K": [-0.54, -0.38, -0.2, -0.01]}, "conductivity_mass_in_electron_masses": {"300 K": [1.6, 1.6, 1.6, 1.8], "600 K": [1.9, 1.9, 1.9, 2.1], "900 K": [2.2, 2.2, 2.2, 2.3]}, "seebeck_mass_in_electron_masses": {"300 K": [3.8, 3.8, 3.8, 4.6], "600 K": [4.5, 4.5, 4.5, 4.7], "900 K": [4.3, 4.3, 4.3, 4.3]}, "highest_power_factor_over_relaxation_time_1e10_W_per_m_K2_s": {"300 K": 23, "600 K": 53, "900 K": 66}, "doping_at_that_power_factor_per_cm3": {"300 K": 1e+21, "600 K": 1e+21, "900 K": 1e+21}, "seebeck_coefficient_at_that_power_factor_microvolt_per_K": {"300 K": -121, "600 K": -197, "900 K": -234}, "gap_of_these_bands_eV": 1.27}, "structure": {"cell": {"a": 4.419, "b": 11.592, "c": 5.393}, "sites": [["K", "4c", 0, 0.1981, 0.25], ["Cu", "4c", 0, 0.4977, 0.25], ["O", "8f", 0, 0.3949, -0.0044]], "relaxed_in": "r²SCAN", "starting_structure": "a measured one from the Crystallography Open Database"}, "ground_state": {"method": "r²SCAN", "program": "dft", "energy_above_hull_meV_per_atom": 0, "magnetic_order": "none"}, "notes_on_the_results": {"notes": ["The undoped crystal's own electrons and holes change the coefficient by 10 μV/K or more up to 10¹⁸ per cm³ at 900 K, and the second set's often at heavier doping and lower temperature too. Those values hang on the gap, and on giving electrons and holes the same relaxation time. r²SCAN usually makes a gap too narrow. HSE06 gives these bands a gap of 2.97 eV.", "The bands have a gap of 1.27 eV, against a gap of 1.27 eV without spin–orbit coupling.", "Within 0.3 eV of their bottom, the conduction bands have minima at the zone-boundary point k = (0, 1, 0.5) (one valley, shared by 2 bands). Here k is in the reciprocal axes of the conventional cell. Valleys with a barrier of under 15 meV between them count as one.", "The undoped values hang on the gap, and the coefficient above all on the assumption that electrons and holes have the same relaxation time. At 600 K they hold only for a perfect crystal, since a real one's defects can outnumber so few carriers. At 600 K the coefficient can be tens of μV/K off, since the sums count no state over 18 kT from the Fermi level. At 300 K the gap is too wide for the sums to give them.", "The values without an axis are for grains of all orientations side by side. It can conduct under 5% as well along a as it does at best, so the coefficient there is of little use, and a few carriers of the other sign can set it.", "The highest power factor is sought among the dopings of 10¹⁷ to 10²¹ per cm³ that give the coefficient the carriers' own sign, and leave the Fermi level within 0.5 eV of the gap. At 300, 600 and 900 K it is still rising at one of those limits.", "The remaining notes are on the crystal's structure and ground state.", "Learned potentials relaxed some other structures of this formula and put them higher, and DFT didn't calculate them, so one may still be lower."]}, "run_times": {"this_property": ["r²SCAN+SOC single point with band energies, 3 runs (8 atoms, 72 k-points): from 9 s (bands at 44 k-points) to 23 s (bands at 197 k-points) on 16 vCPUs (AMD EPYC), summing to 44 s.", "BoltzTraP2, band interpolation and Boltzmann transport (8 atoms, 6 bands, 271 irreducible k-points): 5 s on 4 vCPUs (Intel Xeon).", "BoltzTraP2, band interpolation and search for valleys (8 atoms, 6 bands, 271 irreducible k-points): 3 s on 4 vCPUs (Intel Xeon).", "Together these used 12 vCPU-minutes."]}}